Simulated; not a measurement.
{"formula": "CdSnAs2", "space_group": "I-42d", "property": "relaxed structure and ground state", "method": {"name": "OFR2", "program": "VASP 6.6.1", "in_general": "The crystal is relaxed with density functional theory in VASP, a plane-wave PAW code, using OFR2, a meta-GGA functional that takes the density's Laplacian in place of the orbitals' kinetic energy, with spin. DFT starts from a learned potential's guess (PET-MAD or PET-OMat) where that lies near the starting structure, and from the starting structure too where the guess goes far. A few collinear magnetic orders are tried wherever a moment survives, and the relaxation keeps the starting symmetry unless such an order lowers it. All this is at 0 K, for perfectly ordered crystals, without zero-point energy, spin–orbit coupling, a Hubbard U or long-range dispersion forces. VASP gives the energies, forces and stresses, and our own optimiser moves the atoms and the cell, with the stress corrected for the finite cutoff. In our tests 14 of 17 magnets with up to four atoms gave a result, for 4 to 38 core-hours each, and most larger ones hadn't after three hours on 16 CPUs. Its stress missed its energy's slope by enough to move the volumes of elemental H, Mn and Fe by 4 to 5%, and its forces on Zr were noisy by up to 0.08 eV/Å. Two elements that it doesn't take here converged in it to energies that seem too low by over 0.1 eV per atom, and a compound could do the same.", "caveats": ["In our tests this functional took one or more elements, which it isn't run on, to energies that seem too low by over 0.1 eV per atom. A compound could do the same."]}, "values": {"volume_Å3_per_atom": 27.86, "density_g_per_cm3": 5.68, "formation_energy_eV_per_atom": -0.156, "band_gap_eV": 0.0, "magnetic_order": "none"}, "structure": {"cell": {"a": 6.105, "c": 11.962}, "sites": [["Cd", "4a", 0, 0, 0], ["Sn", "4b", 0, 0, 0.5], ["As", "8d", 0.2525, 0.25, 0.125]], "relaxed_in": "OFR2", "starting_structure": "a calculated one from the Materials Project", "before_relaxation": {"space_group": "I-42d", "cell": {"a": 6.146, "c": 12.042}, "sites": [["Cd", "4a", 0, 0, 0], ["Sn", "4b", 0, 0, 0.5], ["As", "8d", 0.2546, 0.25, 0.125]]}}, "notes_on_the_results": {"notes": ["Relaxed CdSnAs₂: space group I-42d, 8 atoms in the primitive cell, 27.86 Å³ per atom, 5.68 g/cm³", "Neighbours: Cd has 4 As at 2.63 Å [CdAs₄ tetrahedron]. Sn has 4 As at 2.62 Å [SnAs₄ tetrahedron]. As has 2 Sn at 2.62 Å and 2 Cd at 2.63 Å.", "Formation energy: −0.156 eV per atom, from hcp Cd (space group P6_3/mmc), grey Sn (space group Fd-3m) and grey As (space group R-3m).", "Magnetism: no moments survive from a start with parallel spins.", "Band gap (OFR2): none, or under 0.05 eV, as the valence and conduction bands touch or nearly do. They are at most 0.01 eV apart, and the search goes no further. The density of states at the Fermi level, averaged over about 0.1 eV, is under 0.02 per eV per atom."]}, "run_times": {"this_calculation": ["VASP, OFR2 single point, 3 runs (8 atoms): from 2.4 min (3×3×3 k-mesh, spin-polarised, light settings) to 6.9 min (5×5×5 k-mesh) on 4 vCPUs (AMD EPYC), summing to 14 min.", "The learned potential PET-OMat, finite-difference Hessian to precondition DFT's relaxation (8 atoms): 11 s on 4 vCPUs (AMD EPYC).", "VASP, OFR2 relaxation (8 atoms, 75 k-points, 3 steps): 1.9 min on 16 vCPUs (Intel Xeon).", "VASP, OFR2 single point with band energies (8 atoms, 5×5×5 k-mesh, bands at 303 k-points): 9.9 min on 16 vCPUs (AMD EPYC).", "Together these used 4.1 vCPU-hours."]}}